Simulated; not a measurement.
{"formula": "Sr2ZnP2", "space_group": "Cmc2_1", "property": "point defect", "of": {"defect": "interstitial H"}, "method": {"name": "DD-RSH-CAM supercell at one k-point, with the atoms held where r²SCAN+rVV10 left them after a search in PBEsol, and corrected for its size", "program": "VASP 6.6.1, with our DFT code for the band gap and the permittivities, and pydefect 0.10.1 for the correction", "known_error": "Hydrogen's levels were 0.13 eV from measured ones on average in eight semiconductors."}, "notes": ["Charges from +1 to −1 were calculated, in a supercell of 50 atoms whose images lie 11.1 Å apart. There, at one mean-value k-point, away from Γ, VASP relaxed twelve defect structures with PBEsol, and then, with r²SCAN+rVV10, the best at each charge that the defect held. A relaxation stops, often at its first step in the second functional, once it is predicted to gain under 4 meV more in the first or 8 meV in the second, and that gain is counted. One that runs out of steps may have up to 50 meV left. The size correction (after Kumagai and Oba) uses a static permittivity of 14.3 to 18.2 by axis.", "Only its likeliest places were calculated, so a lower one may have been missed. Only the nearest neighbours are listed, so longer bonds may be left out.", "The remaining notes are on the crystal's structure and ground state.", "The gap in r²SCAN+rVV10 is typically 20 to 30% too narrow, by our tests."], "structure": {"cell": {"a": 4.197, "b": 16.093, "c": 7.395}, "sites": [["Sr", "4a", 0, 0.0348, 0], ["Sr", "4a", 0, 0.2064, 0.3281], ["Zn", "4a", 0, 0.4054, 0.1412], ["P", "4a", 0, 0.165, 0.7215], ["P", "4a", 0, 0.4385, 0.7982]], "relaxed_in": "r²SCAN+rVV10", "starting_structure": "a calculated one from the Alexandria database"}, "values": {"host_band_gap_eV": 1.67, "stable_charges": [1, -1], "transition_levels": [{"charges": "+1/-1", "above_valence_band_eV": 0.95, "below_conduction_band_eV": 0.72}]}, "ground_state": {"method": "r²SCAN+rVV10", "program": "our DFT code", "energy_above_hull_meV_per_atom": 0, "magnetic_order": "none"}, "notes_on_the_results": {"notes": ["VASP then ran DD-RSH-CAM on three of the defect's structures and on the perfect cell, with the atoms held. Those are the states that were stable in r²SCAN or might become so, and the hybrid hasn't tested any other charge. The valence-band top is the perfect cell's highest level, moved by r²SCAN's step from its k-point to the true top, and the gap of 1.7 eV is DD-RSH-CAM's by our DFT code. DD-RSH-CAM's share of exact exchange falls from 100% at short range to 12% at long range, which is the inverse of the crystal's electronic permittivity, and is half way between at 0.4 Å.", "As the Fermi level rises through the gap, the defect's charge goes from +1 to −1. (+1/−1) lies 0.95 eV above the valence-band top and 0.72 eV below the conduction-band bottom. It takes more than one electron at once (negative U), and there the charge 0 lies 0.70 eV higher by a hydrogen-like estimate.", "Counting from the valence-band top, the study from r²SCAN+rVV10's energies, in HSE06's gap of 1.5 eV, has (+1/−1) at 0.78 eV. That puts (+1/−1) 0.76 eV below HSE06's conduction-band bottom.", "At a charge of +1, it has 1 P at 1.45 Å. At a charge of −1, it has 1 Zn at 1.73 Å and 3 Sr at 2.44 to 2.53 Å."]}, "run_times": {"this_property": ["Our DFT code, r²SCAN DFPT permittivity and Born charges with their ground state (10 atoms, 120 k-points, 540-point k-mesh for the density and further k-points of its own for the field's response): 64 s on 16 vCPUs (AMD EPYC).", "Our DFT code, RPA@r²SCAN dielectric matrix at one q-point with its ground state (10 atoms, 4 k-points, 1,042 empty bands, 150 eV screening cutoff): 33 s on 16 vCPUs (Intel Xeon).", "Our DFT code, DD-RSH-CAM single point (10 atoms, 80 k-points): 68 s on 16 vCPUs (Intel Xeon).", "Our DFT code, r²SCAN single point, 2 runs (10 atoms): 15 s (160 k-points) and 18 s (48 k-points) on 4 vCPUs (AMD EPYC).", "Our DFT code, r²SCAN single point with band energies, 2 runs (10 atoms, 48 k-points): 11 s (bands at 8 k-points) and 24 s (bands at 66 k-points) on 4 vCPUs (AMD EPYC).", "Our DFT code, HSE06 single point (10 atoms, 80 k-points): 48 s on 16 vCPUs (AMD EPYC).", "Our DFT code, r²SCAN single point with band energies (10 atoms, 80 k-points, bands at 4 k-points): 19 s on 4 vCPUs (Intel Xeon).", "Our DFT code, r²SCAN DFPT Γ-point phonons, permittivity and Born charges with their ground state (10 atoms, 120 k-points, 540-point k-mesh for the density and further k-points of its own for the field's response): 68 s on 16 vCPUs (AMD EPYC).", "pydefect, finite-size charge corrections, 14 runs: 2 to 4 s each on 4 vCPUs (Intel Xeon), summing to 33 s.", "Its runs, timed or not, include those on the perfect crystal, and the semilocal search for the defect's structures."]}}